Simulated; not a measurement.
{"material": "EuSi₂ on AlSb(110)", "family": "semiconductors under one contact", "design": {"semiconductor": "AlSb", "face": "(110)", "contact": "EuSi2"}, "name": "EuSi₂ on AlSb(110)", "semiconductor": "AlSb", "semiconductor_face": "(110)", "contact": "EuSi2", "contact_structure": "ThSi₂ type", "contact_space_group": "I4_1/amd", "spin": "collinear, started from parallel moments", "terminating_element": null, "segregated_element": null, "method": "Periodic cells of alternating semiconductor and contact, each with two interfaces and its own orientation of the contact, which takes the strain. The learned potential PET-MAD chose each cell's endings and arrangement. Our DFT code then relaxed all but the semiconductor's middle in r²SCAN (PAW, 480 eV). A barrier joins r²SCAN's Fermi level to the bulk's HSE06 band edges through the electrostatic potential in that middle, with spin–orbit coupling in the valence edge. It and the interface energy are means of the cell's two interfaces. The interface energy is against the bulk semiconductor and the strained contact, whose strain energy is r²SCAN's, at the chemical potentials given, which are in the middle of any range that is left free, and against the pure element for any added atoms. What any stress in that crystal adds to their difference is taken out. The comparison with measurements doesn't test that strain energy. The interface energy with no reservoir has each cell at the potentials that favour it least, of those that the two crystals allow. A relaxation has settled once its forces are under 0.12 eV/Å and the next step promises under 0.03 eV, or once they are under 0.35 eV/Å and two steps have gained under 0.03 eV.", "check_against_measurements": {"summary": "The calculated electron barriers were compared with 84 published values, for cleanly laid metals and a few silicides on 16 semiconductors, and their difference between two semiconductors under one contact was 0.42 eV off (root mean square), or 0.38 eV without two partly finished cases. Diamond, SiC, GaN and ZnO were then set aside, as their barriers had been 0.6 to 1.2 eV off in separate checks of changing the contact, and on the other eleven it was 0.30 eV off, against 0.58 eV for predicting none, with barriers that were 0.16 eV too low on average, and nearly 0.4 eV on ZnS, ZnTe and CdTe. The difference between two contacts on one III–V crystal was worse than predicting none, and so was that between two nitrides or other such compounds on Si or Ge. On Ge, counting a later comparison, six of the seven contacts that were calculated under 0.35 eV measure 0.49 to 0.60. The ordered alloys, InAs, GaSb, AlSb, AlP, BP, BAs, BeTe, CdSe, the polar faces of CdS, compound contacts on any of these but Si and Ge, hole barriers, interface energies and the effect of changing the face are unchecked.", "properties": {"electron barrier": {"bar": "missed, with an error in a change of 0.42 eV, against a bar of 0.40 and 1.50 for predicting no change, once two partly finished cases are counted", "least_change_taken_as_resolved": "0.45 eV"}}, "failed": {"a barrier's change between two contacts on one III–V crystal": "an error in a change of 0.22 eV, against a bar of 0.40 and 0.17 for predicting no change", "a barrier's change between two nitrides or other such compounds on Si or Ge": "an error in a change of 0.36 eV, against a bar of 0.40 and 0.26 for predicting no change"}}, "notes": ["every interface is clean and at 0 K; the search lets the outer 3 to 4 Å of each crystal mix, which for a reactive metal can take up most or all of the contact, as that may be only 11 Å thick", "the search is short and can miss the lowest arrangement, and the barriers have no image lowering or band bending", "the k-mesh is shifted to leave out the zone's centre, so states at a band's very edge aren't sampled; a negative barrier means that the Fermi level lies in the band, and its size is rough", "VASP supplied the band edges' small steps from the k-mesh to the true extrema, and the spin–orbit shift", "the learned potential was given Sr in place of Eu"], "caution": "Some of these results are doubtful; see the notes after them.", "electron_barrier_eV": 0.99, "hole_barrier_eV": 0.58, "hse06_band_gap_eV": 1.57, "interface_energy_J_per_m2": 0.37, "interface_energy_with_no_reservoir_J_per_m2": 0.89, "values_are": "means over the cells", "cells_without_a_result": 1, "barrier_standard_error_eV": 0.1, "barrier_standard_error_is": "from the 0.14 eV by which such a contact's cells usually scatter", "chemical_potentials_against_the_elements_eV": {"Al": -0.27, "Sb": -0.27, "Eu": -0.88, "Si": -0.44}, "cells": [{"contact_face": "(110)", "contact_strains_percent": [2.4, -4.0], "area_angstrom2": 81.0, "formula": "Al34Eu18Sb36Si26", "electron_barrier_eV": 1.08, "hole_barrier_eV": 0.49, "interface_energy_J_per_m2": 0.37, "rough_electron_barriers_at_the_semiconductors_upper_and_lower_faces_from_the_field_in_its_middle_eV": [1.02, 1.15], "k_mesh": [4, 2, 1], "largest_force_eV_per_angstrom": 0.055, "relaxation_settled": true, "thickest_mixed_layer_angstrom": 1.5, "contact_atoms": 44, "contact_atoms_over_3.6_angstrom_from_the_semiconductors": 29, "structure_from_the_learned_potential": {"lattice_angstrom": [[0.0, 6.18, 0.0], [-13.11, 0.0, 0.0], [-4.352, 1.985, 38.756]], "species": ["Eu", "Si", "Si", "Si", "Si", "Eu", "Si", "Si", "Si", "Eu", "Si", "Eu", "Si", "Eu", "Eu", "Eu", "Sb", "Al", "Sb", "Sb", "Al", "Sb", "Sb", "Al", "Sb", "Al", "Al", "Al", "Al", "Sb", "Al", "Sb", "Sb", "Al", "Al", "Al", "Sb", "Sb", "Sb", "Al", "Al", "Al", "Sb", "Sb", "Sb", "Al", "Al", "Al", "Sb", "Sb", "Sb", "Al", "Al", "Al", "Sb", "Sb", "Sb", "Al", "Al", "Al", "Sb", "Sb", "Sb", "Al", "Al", "Al", "Sb", "Sb", "Sb", "Al", "Sb", "Al", "Sb", "Al", "Sb", "Al", "Sb", "Al", "Sb", "Al", "Sb", "Al", "Eu", "Sb", "Sb", "Sb", "Eu", "Eu", "Si", "Al", "Eu", "Si", "Si", "Eu", "Si", "Si", "Si", "Si", "Si", "Si", "Eu", "Eu", "Eu", "Eu", "Si", "Si", "Si", "Si", "Si", "Si", "Eu", "Eu", "Si", "Si"], "cartesian_positions_angstrom": [[-12.952, 5.167, -17.153], [-11.786, 2.052, -17.049], [-0.981, 2.075, -16.948], [-7.468, 5.299, -16.831], [-5.198, 5.131, -16.544], [-6.315, 2.1, -16.633], [-10.85, 3.724, -15.657], [-1.904, 0.381, -15.396], [-8.62, 3.897, -15.323], [-9.604, 0.828, -15.112], [-4.179, 0.385, -14.867], [-3.041, 3.516, -14.906], [-0.387, 5.357, -14.083], [-12.968, 2.278, -14.033], [-6.597, 4.751, -13.164], [-10.613, 4.508, -12.591], [-6.677, 1.657, -12.292], [-4.284, 0.499, -12.183], [-2.183, 1.941, -11.87], [-10.851, 1.382, -11.798], [-0.21, 0.148, -11.745], [-4.455, 4.751, -10.038], [-8.66, 4.655, -9.973], [-6.591, 2.982, -9.94], [-13.052, 4.57, -9.743], [-10.75, 2.987, -9.664], [-2.267, 3.263, -9.641], [-4.419, 6.148, -7.712], [-8.687, 6.103, -7.722], [-6.546, 1.554, -7.67], [-0.011, 6.201, -7.632], [-2.232, 1.533, -7.616], [-10.889, 1.458, -7.543], [-10.925, 3.09, -5.463], [-6.555, 3.09, -5.463], [-2.185, 3.09, -5.463], [-13.11, 4.635, -5.463], [-8.74, 4.635, -5.463], [-4.37, 4.635, -5.463], [-8.74, 0.0, -3.278], [-4.37, 0.0, -3.278], [-13.11, 0.0, -3.278], [-10.925, 1.545, -3.278], [-6.555, 1.545, -3.278], [-2.185, 1.545, -3.278], [-6.555, 3.09, -1.092], [-2.185, 3.09, -1.092], [-10.925, 3.09, -1.092], [-8.74, 4.635, -1.092], [-4.37, 4.635, -1.092], [0.0, 4.635, -1.092], [-4.37, 0.0, 1.092], [-13.11, 0.0, 1.092], [-8.74, 0.0, 1.092], [-6.555, 1.545, 1.092], [-2.185, 1.545, 1.092], [-10.925, 1.545, 1.092], [-2.185, 3.09, 3.278], [-10.925, 3.09, 3.278], [-6.555, 3.09, 3.278], [-4.37, 4.635, 3.278], [0.0, 4.635, 3.278], [-8.74, 4.635, 3.278], [-13.11, 0.0, 5.463], [-8.74, 0.0, 5.463], [-4.37, 0.0, 5.463], [-2.185, 1.545, 5.463], [-10.925, 1.545, 5.463], [-6.555, 1.545, 5.463], [-6.604, 3.133, 7.597], [-13.112, 4.599, 7.613], [-10.932, 3.093, 7.613], [-8.757, 4.665, 7.669], [-2.16, 3.043, 7.678], [-4.38, 4.616, 7.726], [-4.456, 0.342, 9.653], [-10.941, 1.433, 9.702], [-8.636, 0.099, 9.803], [-2.064, 1.504, 9.866], [-13.096, 5.926, 9.904], [-6.626, 1.871, 9.906], [-10.875, 2.971, 11.842], [-3.615, 3.544, 11.982], [-0.029, 4.328, 12.151], [-8.919, 5.123, 12.295], [-4.511, 0.338, 12.383], [-0.872, 1.101, 13.155], [-7.463, 2.147, 13.374], [-10.551, 1.047, 13.47], [-6.498, 5.296, 13.714], [-10.818, 4.155, 15.074], [-5.303, 3.86, 15.319], [-2.972, 3.947, 15.257], [-4.226, 0.882, 15.466], [-11.872, 1.032, 15.508], [-9.552, 1.052, 15.604], [-2.014, 5.589, 16.788], [-8.62, 2.724, 16.991], [-12.856, 5.584, 16.988], [-6.357, 2.478, 16.962], [-7.43, 5.602, 17.069], [-0.909, 2.524, 17.1], [-10.709, 0.993, 18.666], [-4.157, 4.035, 18.528], [-9.587, 4.114, 18.746], [-3.026, 0.873, 18.548], [-11.835, 4.04, 18.587], [-5.303, 0.974, 18.604], [-1.986, 2.532, 20.16], [-8.612, 5.632, 20.407], [-0.815, 5.674, 20.202], [-7.49, 2.452, 20.267], [-12.827, 2.649, 20.335], [-6.353, 5.5, 20.19]]}, "structure_relaxed_in_r2scan": {"lattice_angstrom": [[0.0, 6.18, 0.0], [-13.11, 0.0, 0.0], [-4.364, 1.979, 38.206]], "species": ["Eu", "Si", "Si", "Si", "Si", "Eu", "Si", "Si", "Si", "Eu", "Si", "Eu", "Si", "Eu", "Eu", "Eu", "Sb", "Al", "Sb", "Sb", "Al", "Sb", "Sb", "Al", "Sb", "Al", "Al", "Al", "Al", "Sb", "Al", "Sb", "Sb", "Al", "Al", "Al", "Sb", "Sb", "Sb", "Al", "Al", "Al", "Sb", "Sb", "Sb", "Al", "Al", "Al", "Sb", "Sb", "Sb", "Al", "Al", "Al", "Sb", "Sb", "Sb", "Al", "Al", "Al", "Sb", "Sb", "Sb", "Al", "Al", "Al", "Sb", "Sb", "Sb", "Al", "Sb", "Al", "Sb", "Al", "Sb", "Al", "Sb", "Al", "Sb", "Al", "Sb", "Al", "Eu", "Sb", "Sb", "Sb", "Eu", "Eu", "Si", "Al", "Eu", "Si", "Si", "Eu", "Si", "Si", "Si", "Si", "Si", "Si", "Eu", "Eu", "Eu", "Eu", "Si", "Si", "Si", "Si", "Si", "Si", "Eu", "Eu", "Si", "Si"], "cartesian_positions_angstrom": [[-12.921, 5.144, -16.942], [-11.797, 2.083, -16.863], [-0.969, 1.982, -16.796], [-7.485, 5.259, -16.608], [-5.224, 5.094, -16.423], [-6.332, 2.071, -16.478], [-10.864, 3.747, -15.454], [-1.888, 0.309, -15.284], [-8.634, 3.808, -15.126], [-9.613, 0.803, -15.109], [-4.168, 0.392, -14.844], [-2.993, 3.508, -14.994], [-0.395, 5.251, -13.987], [-12.97, 2.167, -14.022], [-6.569, 4.82, -13.234], [-10.735, 4.558, -12.556], [-6.643, 1.72, -12.382], [-4.288, 0.459, -12.158], [-2.192, 1.953, -11.938], [-10.839, 1.416, -11.853], [-0.203, 0.164, -11.706], [-4.467, 4.764, -10.022], [-8.673, 4.681, -10.03], [-6.6, 2.998, -9.983], [-13.048, 4.591, -9.72], [-10.762, 3.004, -9.696], [-2.264, 3.265, -9.69], [-4.423, 6.173, -7.701], [-8.683, 6.1, -7.737], [-6.56, 1.571, -7.691], [-0.0, 6.223, -7.616], [-2.229, 1.549, -7.638], [-10.875, 1.477, -7.565], [-10.925, 3.09, -5.463], [-6.555, 3.09, -5.463], [-2.185, 3.09, -5.463], [-13.11, 4.635, -5.463], [-8.74, 4.635, -5.463], [-4.37, 4.635, -5.463], [-8.74, 0.0, -3.278], [-4.37, 0.0, -3.278], [-13.11, 0.0, -3.278], [-10.925, 1.545, -3.278], [-6.555, 1.545, -3.278], [-2.185, 1.545, -3.278], [-6.555, 3.09, -1.092], [-2.185, 3.09, -1.092], [-10.925, 3.09, -1.092], [-8.74, 4.635, -1.092], [-4.37, 4.635, -1.092], [0.0, 4.635, -1.092], [-4.37, 0.0, 1.092], [-13.11, 0.0, 1.092], [-8.74, 0.0, 1.092], [-6.555, 1.545, 1.092], [-2.185, 1.545, 1.092], [-10.925, 1.545, 1.092], [-2.185, 3.09, 3.278], [-10.925, 3.09, 3.278], [-6.555, 3.09, 3.278], [-4.37, 4.635, 3.278], [0.0, 4.635, 3.278], [-8.74, 4.635, 3.278], [-13.11, 0.0, 5.463], [-8.74, 0.0, 5.463], [-4.37, 0.0, 5.463], [-2.185, 1.545, 5.463], [-10.925, 1.545, 5.463], [-6.555, 1.545, 5.463], [-6.589, 3.111, 7.648], [-13.104, 4.623, 7.64], [-10.921, 3.101, 7.622], [-8.739, 4.668, 7.669], [-2.151, 3.058, 7.693], [-4.375, 4.636, 7.734], [-4.439, 0.33, 9.717], [-10.928, 1.463, 9.736], [-8.626, 0.107, 9.815], [-2.073, 1.554, 9.906], [-13.096, 5.963, 9.942], [-6.616, 1.871, 9.986], [-10.867, 2.932, 11.933], [-3.61, 3.478, 12.165], [-0.009, 4.342, 12.21], [-8.887, 5.118, 12.326], [-4.389, 0.304, 12.444], [-0.81, 1.089, 13.207], [-7.525, 2.187, 13.555], [-10.556, 0.938, 13.455], [-6.498, 5.34, 13.705], [-10.84, 4.159, 15.144], [-5.314, 3.879, 15.282], [-3.003, 3.835, 15.301], [-4.24, 0.862, 15.449], [-11.885, 1.113, 15.522], [-9.561, 0.871, 15.612], [-2.038, 5.575, 16.684], [-8.63, 2.67, 16.825], [-12.882, 5.645, 16.886], [-6.375, 2.448, 16.846], [-7.439, 5.553, 16.986], [-0.909, 2.543, 17.006], [-10.713, 0.987, 18.539], [-4.177, 4.011, 18.349], [-9.603, 4.035, 18.566], [-3.03, 0.87, 18.364], [-11.845, 4.079, 18.421], [-5.312, 0.952, 18.407], [-1.998, 2.505, 19.894], [-8.599, 5.595, 20.096], [-0.843, 5.662, 19.946], [-7.497, 2.421, 20.0], [-12.851, 2.619, 20.049], [-6.348, 5.511, 19.936]]}}, {"contact_face": "(001)", "contact_strains_percent": [2.4, -3.5], "area_angstrom2": 108.0, "formula": "Al52Eu38Sb54Si60", "electron_barrier_eV": 0.89, "hole_barrier_eV": 0.68, "interface_energy_J_per_m2": 0.36, "rough_electron_barriers_at_the_semiconductors_upper_and_lower_faces_from_the_field_in_its_middle_eV": [0.72, 1.06], "k_mesh": [4, 2, 1], "largest_force_eV_per_angstrom": 0.05, "relaxation_settled": true, "thickest_mixed_layer_angstrom": 1.0, "contact_atoms": 98, "contact_atoms_over_3.6_angstrom_from_the_semiconductors": 81, "structure_from_the_learned_potential": {"lattice_angstrom": [[0.0, 6.18, 0.0], [-17.48, 0.0, 0.0], [0.249, -1.075, 50.581]], "species": ["Si", "Si", "Si", "Si", "Si", "Si", "Si", "Si", "Si", "Si", "Si", "Si", "Eu", "Eu", "Eu", "Eu", "Eu", "Eu", "Sb", "Eu", "Sb", "Al", "Al", "Eu", "Sb", "Sb", "Al", "Al", "Sb", "Al", "Sb", "Al", "Al", "Sb", "Sb", "Al", "Sb", "Sb", "Al", "Al", "Sb", "Al", "Al", "Sb", "Al", "Al", "Al", "Al", "Sb", "Sb", "Sb", "Sb", "Al", "Al", "Al", "Al", "Sb", "Sb", "Sb", "Sb", "Al", "Al", "Al", "Al", "Sb", "Sb", "Sb", "Sb", "Al", "Al", "Al", "Al", "Sb", "Sb", "Sb", "Sb", "Al", "Al", "Al", "Al", "Sb", "Sb", "Sb", "Sb", "Al", "Al", "Al", "Al", "Sb", "Sb", "Sb", "Sb", "Sb", "Sb", "Al", "Al", "Sb", "Sb", "Al", "Al", "Al", "Al", "Sb", "Al", "Sb", "Al", "Sb", "Sb", "Sb", "Sb", "Al", "Al", "Sb", "Al", "Sb", "Al", "Al", "Al", "Al", "Al", "Sb", "Sb", "Sb", "Sb", "Sb", "Sb", "Eu", "Eu", "Eu", "Eu", "Eu", "Eu", "Si", "Si", "Si", "Si", "Si", "Si", "Si", "Si", "Si", "Si", "Si", "Si", "Eu", "Eu", "Eu", "Eu", "Eu", "Eu", "Si", "Si", "Si", "Si", "Si", "Si", "Si", "Si", "Si", "Si", "Si", "Si", "Eu", "Eu", "Eu", "Eu", "Eu", "Eu", "Si", "Si", "Si", "Si", "Si", "Si", "Si", "Si", "Si", "Si", "Si", "Si", "Eu", "Eu", "Eu", "Eu", "Eu", "Eu", "Si", "Si", "Si", "Si", "Si", "Si", "Si", "Si", "Si", "Si", "Si", "Si", "Eu", "Eu", "Eu", "Eu", "Eu", "Eu"], "cartesian_positions_angstrom": [[-9.573, 2.718, -17.813], [-3.74, 2.607, -17.805], [-0.826, 5.673, -17.787], [-12.482, 5.773, -17.756], [-15.45, 2.674, -17.735], [-6.62, 5.778, -17.744], [-11.016, 1.157, -16.629], [-2.28, 4.102, -16.607], [-16.879, 1.035, -16.553], [-5.162, 1.089, -16.549], [-13.975, 4.274, -16.482], [-8.042, 4.329, -16.462], [-8.143, 1.301, -15.378], [-13.906, 1.25, -15.34], [-11.017, 4.078, -15.314], [-2.303, 0.899, -15.259], [-5.057, 4.052, -15.151], [-17.033, 4.003, -15.115], [-11.08, 0.431, -13.397], [-7.834, 5.101, -12.674], [-15.603, 2.043, -12.506], [-0.245, 0.184, -12.454], [-4.528, 0.026, -12.396], [-14.479, 5.18, -12.36], [-6.923, 2.031, -12.266], [-2.456, 1.856, -12.222], [-9.766, 2.232, -11.977], [-10.882, 4.649, -11.571], [-17.446, 4.806, -10.021], [-15.376, 2.981, -9.987], [-4.446, 4.82, -9.958], [-2.223, 3.241, -9.97], [-6.611, 3.222, -9.85], [-12.906, 4.293, -9.699], [-8.867, 4.725, -9.612], [-10.667, 2.696, -9.593], [-2.181, 1.642, -7.74], [-15.311, 1.515, -7.723], [-0.052, 6.172, -7.707], [-13.156, 6.075, -7.684], [-6.513, 1.619, -7.692], [-4.341, 0.034, -7.676], [-8.663, 0.081, -7.518], [-10.953, 1.341, -7.42], [-10.925, 3.09, -5.463], [-6.555, 3.09, -5.463], [-2.185, 3.09, -5.463], [-15.295, 3.09, -5.463], [-13.11, 4.635, -5.463], [-8.74, 4.635, -5.463], [-4.37, 4.635, -5.463], [0.0, 4.635, -5.463], [-8.74, 0.0, -3.278], [-4.37, 0.0, -3.278], [0.0, 0.0, -3.278], [-13.11, 0.0, -3.278], [-10.925, 1.545, -3.278], [-6.555, 1.545, -3.278], [-2.185, 1.545, -3.278], [-15.295, 1.545, -3.278], [-6.555, 3.09, -1.092], [-2.185, 3.09, -1.092], [-15.295, 3.09, -1.092], [-10.925, 3.09, -1.092], [-8.74, 4.635, -1.092], [-4.37, 4.635, -1.092], [0.0, 4.635, -1.092], [-13.11, 4.635, -1.092], [-4.37, 0.0, 1.092], [0.0, 0.0, 1.092], [-13.11, 0.0, 1.092], [-8.74, 0.0, 1.092], [-6.555, 1.545, 1.092], [-2.185, 1.545, 1.092], [-15.295, 1.545, 1.092], [-10.925, 1.545, 1.092], [-2.185, 3.09, 3.278], [-15.295, 3.09, 3.278], [-10.925, 3.09, 3.278], [-6.555, 3.09, 3.278], [-4.37, 4.635, 3.278], [0.0, 4.635, 3.278], [-13.11, 4.635, 3.278], [-8.74, 4.635, 3.278], [0.0, 0.0, 5.463], [-13.11, 0.0, 5.463], [-8.74, 0.0, 5.463], [-4.37, 0.0, 5.463], [-2.185, 1.545, 5.463], [-15.295, 1.545, 5.463], [-10.925, 1.545, 5.463], [-6.555, 1.545, 5.463], [-8.754, 4.606, 7.608], [-4.35, 4.609, 7.615], [-6.553, 3.093, 7.635], [-10.958, 3.079, 7.65], [-13.129, 4.638, 7.664], [-17.467, 4.639, 7.666], [-2.157, 3.072, 7.661], [-15.3, 3.07, 7.682], [-8.762, 6.193, 9.731], [-4.345, 6.183, 9.749], [-6.549, 1.514, 9.802], [-13.147, 6.168, 9.857], [-10.957, 1.534, 9.844], [-17.457, 6.166, 9.862], [-2.158, 1.54, 9.871], [-15.301, 1.569, 9.925], [-8.758, 4.539, 11.844], [-4.355, 4.551, 11.883], [-6.556, 3.068, 11.962], [-10.992, 3.081, 12.024], [-13.152, 4.64, 12.079], [-2.136, 3.068, 12.073], [-17.452, 4.632, 12.086], [-15.296, 3.015, 12.21], [-8.775, 0.376, 13.456], [-4.374, 0.382, 13.513], [-0.023, 0.18, 14.124], [-13.08, 0.154, 14.146], [-6.586, 1.629, 14.237], [-10.843, 1.693, 14.284], [-2.289, 1.692, 14.361], [-15.284, 1.692, 14.581], [-12.166, 4.62, 16.126], [-0.624, 4.566, 16.126], [-0.55, 1.56, 17.333], [-15.148, 4.569, 17.344], [-12.241, 1.604, 17.353], [-3.557, 4.55, 17.396], [-9.255, 4.703, 17.429], [-6.399, 1.554, 17.51], [-9.293, 1.66, 18.66], [-3.502, 1.458, 18.658], [-6.396, 4.65, 18.668], [-15.14, 1.547, 18.677], [-12.232, 4.736, 18.738], [-0.568, 4.708, 18.738], [-2.076, 3.046, 19.84], [-10.736, 0.14, 19.865], [-13.728, 3.097, 19.875], [-16.571, 0.078, 19.883], [-7.857, 3.154, 19.906], [-4.949, 6.168, 19.905], [-16.6, 3.111, 21.04], [-2.04, 0.011, 21.061], [-4.938, 3.078, 21.051], [-7.856, 0.055, 21.054], [-10.766, 3.161, 21.045], [-13.687, 0.055, 21.062], [-13.669, 3.146, 22.225], [-16.611, 6.182, 22.234], [-2.02, 3.102, 22.209], [-4.951, 6.166, 22.262], [-7.846, 3.135, 22.262], [-10.772, 6.228, 22.221], [-15.14, 4.66, 23.417], [-0.569, 1.56, 23.411], [-3.489, 4.631, 23.419], [-6.396, 1.564, 23.425], [-9.305, 4.683, 23.417], [-12.219, 1.598, 23.412], [-12.227, 4.69, 24.57], [-15.139, 1.577, 24.57], [-0.575, 4.646, 24.57], [-3.485, 1.555, 24.578], [-6.403, 4.663, 24.6], [-9.315, 1.597, 24.583], [-15.144, 4.674, 25.747], [-0.573, 1.562, 25.742], [-3.488, 4.648, 25.747], [-6.404, 1.58, 25.752], [-9.325, 4.7, 25.747], [-12.233, 1.601, 25.745], [-13.687, 0.047, 26.932], [-16.596, 3.114, 26.924], [-2.031, 0.011, 26.924], [-4.943, 3.11, 26.939], [-7.863, 0.054, 26.942], [-10.776, 3.15, 26.928], [-16.594, 0.024, 28.103], [-2.029, 3.095, 28.09], [-4.946, 0.016, 28.096], [-7.853, 3.154, 28.089], [-10.772, 0.061, 28.105], [-13.684, 3.136, 28.102], [-13.68, 6.226, 29.268], [-16.593, 3.103, 29.257], [-2.03, 6.172, 29.252], [-4.941, 3.107, 29.27], [-7.848, 6.24, 29.274], [-10.768, 3.153, 29.258], [-15.137, 1.586, 30.466], [-0.568, 4.622, 30.428], [-3.487, 1.542, 30.417], [-6.404, 4.661, 30.454], [-9.299, 1.627, 30.421], [-12.231, 4.677, 30.451], [-12.247, 1.62, 31.648], [-15.146, 4.674, 31.642], [-0.576, 1.518, 31.615], [-3.482, 4.629, 31.628], [-6.401, 1.602, 31.664], [-9.309, 4.711, 31.648]]}, "structure_relaxed_in_r2scan": {"lattice_angstrom": [[0.0, 6.18, 0.0], [-17.48, 0.0, 0.0], [0.234, -1.103, 50.101]], "species": ["Si", "Si", "Si", "Si", "Si", "Si", "Si", "Si", "Si", "Si", "Si", "Si", "Eu", "Eu", "Eu", "Eu", "Eu", "Eu", "Sb", "Eu", "Sb", "Al", "Al", "Eu", "Sb", "Sb", "Al", "Al", "Sb", "Al", "Sb", "Al", "Al", "Sb", "Sb", "Al", "Sb", "Sb", "Al", "Al", "Sb", "Al", "Al", "Sb", "Al", "Al", "Al", "Al", "Sb", "Sb", "Sb", "Sb", "Al", "Al", "Al", "Al", "Sb", "Sb", "Sb", "Sb", "Al", "Al", "Al", "Al", "Sb", "Sb", "Sb", "Sb", "Al", "Al", "Al", "Al", "Sb", "Sb", "Sb", "Sb", "Al", "Al", "Al", "Al", "Sb", "Sb", "Sb", "Sb", "Al", "Al", "Al", "Al", "Sb", "Sb", "Sb", "Sb", "Sb", "Sb", "Al", "Al", "Sb", "Sb", "Al", "Al", "Al", "Al", "Sb", "Al", "Sb", "Al", "Sb", "Sb", "Sb", "Sb", "Al", "Al", "Sb", "Al", "Sb", "Al", "Al", "Al", "Al", "Al", "Sb", "Sb", "Sb", "Sb", "Sb", "Sb", "Eu", "Eu", "Eu", "Eu", "Eu", "Eu", "Si", "Si", "Si", "Si", "Si", "Si", "Si", "Si", "Si", "Si", "Si", "Si", "Eu", "Eu", "Eu", "Eu", "Eu", "Eu", "Si", "Si", "Si", "Si", "Si", "Si", "Si", "Si", "Si", "Si", "Si", "Si", "Eu", "Eu", "Eu", "Eu", "Eu", "Eu", "Si", "Si", "Si", "Si", "Si", "Si", "Si", "Si", "Si", "Si", "Si", "Si", "Eu", "Eu", "Eu", "Eu", "Eu", "Eu", "Si", "Si", "Si", "Si", "Si", "Si", "Si", "Si", "Si", "Si", "Si", "Si", "Eu", "Eu", "Eu", "Eu", "Eu", "Eu"], "cartesian_positions_angstrom": [[-9.53, 2.771, -17.587], [-3.723, 2.606, -17.571], [-0.791, 5.674, -17.548], [-12.462, 5.764, -17.512], [-15.438, 2.685, -17.507], [-6.597, 5.774, -17.527], [-10.994, 1.214, -16.457], [-2.282, 4.126, -16.38], [-16.863, 1.066, -16.324], [-5.169, 1.094, -16.322], [-13.977, 4.286, -16.267], [-8.049, 4.32, -16.272], [-8.141, 1.293, -15.29], [-13.88, 1.262, -15.248], [-10.998, 4.078, -15.229], [-2.289, 0.932, -15.22], [-5.092, 4.066, -15.094], [-16.997, 4.013, -15.045], [-11.065, 0.462, -13.451], [-7.831, 5.11, -12.692], [-15.576, 1.967, -12.488], [-0.221, 0.132, -12.531], [-4.571, -0.03, -12.41], [-14.43, 5.089, -12.451], [-6.93, 2.043, -12.304], [-2.477, 1.781, -12.228], [-9.769, 2.284, -12.07], [-10.858, 4.687, -11.604], [-17.466, 4.784, -10.068], [-15.391, 2.982, -10.005], [-4.45, 4.788, -9.966], [-2.229, 3.189, -9.982], [-6.613, 3.192, -9.876], [-12.927, 4.338, -9.75], [-8.863, 4.728, -9.653], [-10.688, 2.706, -9.673], [-2.184, 1.62, -7.729], [-15.313, 1.525, -7.723], [-0.038, 6.156, -7.739], [-13.148, 6.086, -7.699], [-6.53, 1.61, -7.689], [-4.355, 0.022, -7.692], [-8.687, 0.077, -7.535], [-10.958, 1.382, -7.46], [-10.925, 3.09, -5.463], [-6.555, 3.09, -5.463], [-2.185, 3.09, -5.463], [-15.295, 3.09, -5.463], [-13.11, 4.635, -5.463], [-8.74, 4.635, -5.463], [-4.37, 4.635, -5.463], [0.0, 4.635, -5.463], [-8.74, 0.0, -3.278], [-4.37, 0.0, -3.278], [0.0, 0.0, -3.278], [-13.11, 0.0, -3.278], [-10.925, 1.545, -3.278], [-6.555, 1.545, -3.278], [-2.185, 1.545, -3.278], [-15.295, 1.545, -3.278], [-6.555, 3.09, -1.092], [-2.185, 3.09, -1.092], [-15.295, 3.09, -1.092], [-10.925, 3.09, -1.092], [-8.74, 4.635, -1.092], [-4.37, 4.635, -1.092], [0.0, 4.635, -1.092], [-13.11, 4.635, -1.092], [-4.37, 0.0, 1.092], [0.0, 0.0, 1.092], [-13.11, 0.0, 1.092], [-8.74, 0.0, 1.092], [-6.555, 1.545, 1.092], [-2.185, 1.545, 1.092], [-15.295, 1.545, 1.092], [-10.925, 1.545, 1.092], [-2.185, 3.09, 3.278], [-15.295, 3.09, 3.278], [-10.925, 3.09, 3.278], [-6.555, 3.09, 3.278], [-4.37, 4.635, 3.278], [0.0, 4.635, 3.278], [-13.11, 4.635, 3.278], [-8.74, 4.635, 3.278], [0.0, 0.0, 5.463], [-13.11, 0.0, 5.463], [-8.74, 0.0, 5.463], [-4.37, 0.0, 5.463], [-2.185, 1.545, 5.463], [-15.295, 1.545, 5.463], [-10.925, 1.545, 5.463], [-6.555, 1.545, 5.463], [-8.757, 4.613, 7.634], [-4.357, 4.615, 7.638], [-6.556, 3.086, 7.654], [-10.957, 3.072, 7.666], [-13.128, 4.638, 7.673], [-17.474, 4.638, 7.675], [-2.163, 3.069, 7.673], [-15.301, 3.066, 7.689], [-8.768, 6.176, 9.793], [-4.351, 6.172, 9.804], [-6.558, 1.514, 9.839], [-13.152, 6.152, 9.894], [-10.963, 1.534, 9.873], [-17.461, 6.15, 9.897], [-2.164, 1.541, 9.892], [-15.307, 1.562, 9.93], [-8.764, 4.543, 11.944], [-4.364, 4.559, 11.971], [-6.559, 3.046, 12.032], [-11.005, 3.068, 12.084], [-13.171, 4.633, 12.12], [-2.136, 3.062, 12.122], [-17.451, 4.639, 12.133], [-15.308, 2.995, 12.238], [-8.788, 0.357, 13.625], [-4.364, 0.348, 13.696], [-0.014, 0.172, 14.216], [-13.122, 0.126, 14.232], [-6.586, 1.631, 14.351], [-10.905, 1.669, 14.348], [-2.252, 1.697, 14.423], [-15.293, 1.706, 14.624], [-12.157, 4.626, 16.239], [-0.592, 4.552, 16.236], [-0.558, 1.552, 17.485], [-15.142, 4.571, 17.532], [-12.215, 1.611, 17.51], [-3.519, 4.614, 17.602], [-9.273, 4.696, 17.648], [-6.393, 1.578, 17.657], [-9.282, 1.644, 18.709], [-3.497, 1.501, 18.699], [-6.391, 4.669, 18.722], [-15.124, 1.563, 18.721], [-12.249, 4.762, 18.84], [-0.569, 4.728, 18.841], [-2.04, 3.049, 19.886], [-10.743, 0.144, 19.922], [-13.691, 3.098, 19.915], [-16.556, 0.08, 19.921], [-7.846, 3.151, 19.953], [-4.938, 6.185, 19.947], [-16.584, 3.118, 21.083], [-2.038, 0.032, 21.091], [-4.935, 3.102, 21.084], [-7.85, 0.055, 21.091], [-10.759, 3.166, 21.078], [-13.687, 0.068, 21.11], [-13.674, 3.157, 22.239], [-16.606, 6.202, 22.246], [-2.019, 3.127, 22.22], [-4.946, 6.2, 22.267], [-7.85, 3.136, 22.273], [-10.772, 6.237, 22.247], [-15.139, 4.677, 23.38], [-0.571, 1.579, 23.365], [-3.487, 4.654, 23.37], [-6.396, 1.58, 23.38], [-9.307, 4.692, 23.376], [-12.218, 1.614, 23.374], [-12.227, 4.694, 24.53], [-15.138, 1.587, 24.522], [-0.573, 4.663, 24.524], [-3.482, 1.571, 24.524], [-6.4, 4.673, 24.544], [-9.314, 1.601, 24.536], [-15.14, 4.679, 25.683], [-0.571, 1.574, 25.668], [-3.484, 4.657, 25.672], [-6.398, 1.586, 25.681], [-9.32, 4.701, 25.678], [-12.228, 1.602, 25.679], [-13.682, 0.05, 26.816], [-16.594, 3.12, 26.803], [-2.028, 0.02, 26.799], [-4.941, 3.118, 26.812], [-7.855, 0.052, 26.814], [-10.773, 3.152, 26.81], [-16.598, 0.028, 27.965], [-2.03, 3.104, 27.951], [-4.942, 0.024, 27.952], [-7.854, 3.15, 27.949], [-10.772, 0.062, 27.971], [-13.685, 3.14, 27.969], [-13.692, 6.235, 29.126], [-16.596, 3.107, 29.109], [-2.034, 6.175, 29.104], [-4.946, 3.109, 29.117], [-7.843, 6.24, 29.12], [-10.766, 3.167, 29.116], [-15.145, 1.588, 30.263], [-0.568, 4.634, 30.231], [-3.487, 1.547, 30.211], [-6.393, 4.672, 30.242], [-9.3, 1.619, 30.205], [-12.232, 4.696, 30.262], [-12.247, 1.626, 31.41], [-15.146, 4.669, 31.421], [-0.583, 1.522, 31.392], [-3.481, 4.624, 31.4], [-6.394, 1.596, 31.423], [-9.303, 4.716, 31.412]]}}], "notes_on_the_results": {"notes": ["in 1 of its 2 cells the two crystals have mixed, so the interface isn't abrupt: the barrier there is that of the mixed layer found, and not of the contact's own crystal and face, and the interface energy includes the heat of that reaction, as far as this thin cell and short search let it go", "the search could add or remove atoms at the chemical potentials given, as if from a reservoir, and the interface energy includes what that gained; had the two crystals been their only source, with pure elements left over, the same cells would give 0.89 J/m², or less if those elements reacted in turn", "the learned potential has this contact's own cell up to 5% from r²SCAN's, so its choice of cells is less sure", "the learned potential has no spin; in r²SCAN the moments were started parallel, and some may have turned over; no other start was tried, though another order may lie lower, and the real crystal may be antiferromagnetic or nonmagnetic"]}, "run_times": ["structure search with the learned potential PET-MAD, 4 runs (114 to 212 atoms): 765 to 1,077 s each on 16 vCPUs (AMD EPYC).", "r²SCAN single point in our DFT code, with no result: 34,777 s on 60 vCPUs (Intel Xeon).", "r²SCAN relaxation in our DFT code (114 atoms): 315 s on 16 vCPUs (AMD EPYC).", "r²SCAN single point in our DFT code (114 atoms): 184 s on 16 vCPUs (AMD EPYC).", "r²SCAN relaxation in our DFT code (204 atoms): 1,191 s on 60 vCPUs (AMD EPYC).", "r²SCAN single point in our DFT code (204 atoms): 615 s on 60 vCPUs (Intel Xeon).", "r²SCAN relaxation of the bulk contact, strained and unstrained, in our DFT code, 2 runs (6 atoms): 76 to 133 s each on 4 vCPUs (AMD EPYC)."]}